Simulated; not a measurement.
{"formula": "GaRuO4", "space_group": "P2_1/c", "property": "Raman spectrum", "method": {"name": "harmonic modes at Γ, from force constants by displacements in r²SCAN", "program": "The DFT code, with our own scripts for the modes and their symmetries", "known_error": "In our tests on 11 magnets with a gap, ten of them with a U, half of 62 measured Raman lines were met within 1.2%, and nine in ten within 3.8%."}, "notes": ["Only a few kinds of bond are examined in naming a mode's motion, so it may also stretch others.", "Scattering by magnons is left out.", "The remaining notes are on the crystal's structure and ground state.", "r²SCAN can choose the wrong magnetic order, or give one to a crystal that really has none."], "caution": "The crystal's structure or ground state is in some doubt; see the notes after the results.", "structure": {"cell": {"a": 5.458, "b": 4.537, "c": 5.451, "beta": 113.34}, "sites": [["Ga", "2a", 0, 0, 0], ["Ru", "2d", 0.5, 0, 0.5], ["O", "4e", 0.1587, 0.1931, 0.3536], ["O", "4e", 0.3501, 0.7016, 0.6594]], "relaxed_in": "r²SCAN", "starting_structure": "a calculated one from the Alexandria database"}, "values": {"lines_allowed_by_symmetry": 12, "strongest_line_cm-1": null, "strongest_line_percent_of_area": null, "strongest_line_efficiency_1e-9_per_cm_per_sr": null, "total_efficiency_1e-9_per_cm_per_sr": null, "lines": [{"frequency_cm-1": 135, "symmetry": "Ag", "kinetic_energy_and_motion": "O 100%"}, {"frequency_cm-1": 292, "symmetry": "Ag", "kinetic_energy_and_motion": "O 100%"}, {"frequency_cm-1": 296, "symmetry": "Bg", "kinetic_energy_and_motion": "O 100%"}, {"frequency_cm-1": 407, "symmetry": "Bg", "kinetic_energy_and_motion": "O 100%"}, {"frequency_cm-1": 408, "symmetry": "Ag", "kinetic_energy_and_motion": "O 100%; stretches Ga–O"}, {"frequency_cm-1": 417, "symmetry": "Bg", "kinetic_energy_and_motion": "O 100%; stretches Ga–O"}, {"frequency_cm-1": 494, "symmetry": "Ag", "kinetic_energy_and_motion": "O 100%; stretches Ga–O"}, {"frequency_cm-1": 544, "symmetry": "Bg", "kinetic_energy_and_motion": "O 100%; stretches Ru–O and Ga–O"}, {"frequency_cm-1": 635, "symmetry": "Bg", "kinetic_energy_and_motion": "O 100%; stretches Ga–O and Ru–O"}, {"frequency_cm-1": 678, "symmetry": "Ag", "kinetic_energy_and_motion": "O 100%; stretches Ru–O"}, {"frequency_cm-1": 694, "symmetry": "Ag", "kinetic_energy_and_motion": "O 100%; stretches Ru–O"}, {"frequency_cm-1": 780, "symmetry": "Bg", "kinetic_energy_and_motion": "O 100%; stretches Ru–O"}], "optical_modes_by_where_symmetry_allows_them": {"Raman": "6Ag + 6Bg", "infrared": "11Au + 10Bu"}}, "ground_state": {"method": "r²SCAN", "program": "dft", "energy_above_hull_meV_per_atom": 5, "magnetic_order": "antiferromagnetic"}, "notes_on_the_results": {"notes": ["The lines' areas aren't calculated. The DFT code gives a magnet's only in a GGA, and in PBEsol without a U this one has no gap, or almost none.", "A separate calculation of its harmonic spectrum, by frozen waves, found no imaginary mode at its own wavevectors.", "The remaining notes are on the crystal's structure and ground state.", "Without a U, the gap in r²SCAN of a compound with moments on an open d shell can be several times too narrow.", "The ground state leaves out spin–orbit coupling, which is strong on Ru, and can change or remove the moments, and with them the order and any gap."]}, "run_times": {"this_property": ["r²SCAN finite-difference Γ-point phonons with their ground state (24 atoms, 168 k-points, spin-polarised): 31 min on 16 vCPUs (Intel Xeon).", "PBEsol single point (24 atoms, 50 k-points, spin-polarised): 43 s on 4 vCPUs (Intel Xeon).", "Together these used 8.2 vCPU-hours."]}}